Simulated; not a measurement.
{"formula": "Rb2LiAgF6", "space_group": "Fm-3m", "property": "relaxed structure and formation energy", "method": {"name": "r²SCAN", "program": "dft", "known_error": "On oxides and halides in our tests, it missed measured formation enthalpies by 0.07 eV per atom and volumes by 1% on average. Its competing phases and elements may have used any of our builds. Put on one zero, their energies agreed within 0.13 meV per atom in nine of ten, but about one magnetic run in fifty ended in another state."}, "notes": ["A learned potential took the relaxation's first steps, and DFT finished it. No distortion of lower symmetry was looked for, except any that an order of spins or orbitals brings, so the crystal may be unstable against one.", "In our tests the cohesive energies of 22 transition metals missed by 0.4 eV per atom on average, and a compound carries its elements' errors in proportion.", "The formation energy is relative to bcc Rb, bcc Li, fcc Ag and F₂ molecules.", "Our list of phases has no other structure of this formula, so none was compared.", "Its gap is called direct or indirect in the zone of the magnetic cell, which is twice as large as the crystal's primitive cell and folds its bands.", "r²SCAN can choose the wrong magnetic order, or give one to a crystal that really has none."], "caution": "Some of these results are doubtful; see the notes after them.", "structure": {"cell": {"a": 8.337}, "sites": [["Rb", "8c", 0.25, 0.25, 0.25], ["Li", "4a", 0, 0, 0], ["Ag", "4b", 0.5, 0.5, 0.5], ["F", "24e", 0.2499, 0, 0]], "relaxed_in": "r²SCAN", "before_relaxation": {"source": "a calculated one from the Alexandria database", "space_group": "Fm-3m", "cell": {"a": 8.523}, "sites": [["Rb", "8c", 0.25, 0.25, 0.25], ["Li", "4a", 0, 0, 0], ["Ag", "4b", 0.5, 0.5, 0.5], ["F", "24e", 0.2499, 0, 0]]}}, "values": {"formation_energy_eV_per_atom": -2.381, "energy_above_hull_meV_per_atom": 0, "cohesive_energy_eV_per_atom": 3.5, "band_gap_eV": 1.16, "gap_is_direct": false, "least_direct_gap_eV": 1.24, "density_g_per_cm3": 4.58, "volume_Å3_per_atom": 14.49, "magnetic_order": "antiferromagnetic", "kind_of_order_is_decided_in_this_method": true, "net_moment_μB_per_formula_unit": 0.0, "dimensions_of_bonding": 3, "is_polar": false, "nearest_neighbours_Å": {"Li–F": 2.08, "Ag–F": 2.09, "Rb–F": 2.95}, "neighbours": {"Rb": "12 F at 2.95 Å [RbF₁₂ cuboctahedron]", "Li": "6 F at 2.08 Å [LiF₆ octahedron]", "Ag": "6 F at 2.09 Å [AgF₆ octahedron]", "F": "1 Li at 2.08 Å, 1 Ag at 2.09 Å and 4 Rb at 2.95 Å"}, "shortest_distances_of_other_pairs_Å": {"Rb–Li": 3.61, "Rb–Ag": 3.61}, "lowest_mixture_of_other_formulas": [{"formula": "Rb3AgF6", "space_group": "P2_1/c", "share_of_atoms": 0.5, "formation_energy_eV_per_atom": -2.321, "structure_is_from": "Alexandria"}, {"formula": "RbAgF4", "space_group": "P2_1/c", "share_of_atoms": 0.3, "formation_energy_eV_per_atom": -1.921, "structure_is_by_analogy": true}, {"formula": "LiF", "space_group": "Fm-3m", "share_of_atoms": 0.2, "formation_energy_eV_per_atom": -3.171, "structure_is_from": "the Materials Project"}], "energy_above_that_mixture_meV_per_atom": -10}, "notes_on_the_results": {"notes": ["The hull is built from a list of measured and predicted phases of these elements, in the same method. Most of those were relaxed by a learned potential and then loosely by DFT, which in a few left the potential's cell as it was. Where a further search of such a phase's structure and magnetic order ended lower and lowers the hull, that result counts.", "Through its 6 F, Li shares corners with 6 Ag. Through its 6 F, Ag shares corners with 6 Li. That count leaves out Rb.", "Without a U, the gap in r²SCAN of a compound with moments on an open d shell can be several times too narrow."]}, "run_times": {"relaxation_and_ground_state": ["The learned potential PET-MAD, first guess at the structure, which DFT may not use (10 atoms): 8 s on 4 vCPUs (AMD EPYC).", "r²SCAN single point, 7 runs: from 6 s (10 atoms, 4×4×4 k-mesh, light settings) to 15 s (20 atoms, 32 k-points, spin-polarised, light settings) on 4 vCPUs (Intel Xeon), summing to 78 s.", "r²SCAN single point (20 atoms, 216 k-points, spin-polarised): 18 s on 16 vCPUs (Intel Xeon).", "r²SCAN relaxation (10 atoms, 5×5×5 k-mesh, spin-polarised, 6 steps): 17 s on 4 vCPUs (Intel Xeon).", "r²SCAN single point with band energies, 2 runs (20 atoms, 216 k-points, spin-polarised): 25 s (bands at 38 k-points) and 33 s (bands at 66 k-points) on 16 vCPUs (Intel Xeon).", "Together these used 27 vCPU-minutes."]}}